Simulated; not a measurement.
{"formula": "GaNb4Te8", "space_group": "R3m", "property": "orbital make-up of the electronic states", "method": {"name": "r²SCAN+rVV10, with Löwdin's projections of the states", "program": "our DFT code", "known_error": "In our tests on 61 crystals, our DFT code and VASP agreed within 0.05 eV on a centre and 1 point on a share nine times in ten, but another choice of orbitals often changes a share by 10 to 60% of itself, and typically moves a centre by 0.1 eV, or by 0.3 for an early metal's d and 0.7 for a metal's p."}, "notes": ["Our DFT code projects the states on free atoms' orbitals, made orthogonal by Löwdin's method, and our own script averages over energy, so counts and shares are approximate.", "A shell's centre is the mean energy of the middle 80% of its filled states, over all its element's atoms, and its marks are the means around their 10% and 90% points. Its count includes its share of the bonds, so a formally empty shell has one too.", "Energies are from the valence-band top, and states are counted down to −17 eV. A shell may have gaps between its marks, so its centre is a mean and needn't be a level. Weight in a distant band can pull a mark far out, and the centre too.", "The shares of the highest filled and the lowest empty state are means over any states that are degenerate with them. Those within 0.3 eV can differ, since a flatter band nearby can outweigh that state.", "The rest of the states lies in shells that aren't named, such as most elements' outer s, or in no orbital, as between the atoms. Most metals' empty p shells aren't projected on, so their neighbours' counts and shares take in part of that weight.", "These states are calculated without spin–orbit coupling, which would split Te 5p.", "The remaining notes are on the crystal's structure and ground state.", "r²SCAN+rVV10 can choose the wrong magnetic order, or give one to a crystal that really has none."], "caution": "The crystal's structure or ground state is in some doubt; see the notes after the results.", "structure": {"cell": {"a": 7.859, "c": 19.689}, "sites": [["Ga", "3a", 0, 0, 0], ["Nb", "3a", 0, 0, 0.3895], ["Nb", "9b", 0.2044, 0.7956, 0.1975], ["Te", "3a", 0, 0, 0.1337], ["Te", "3a", 0, 0, 0.6357], ["Te", "9b", 0.1804, 0.8196, 0.4482], ["Te", "9b", 0.1795, 0.8205, 0.9491]], "relaxed_in": "r²SCAN+rVV10", "starting_structure": "a calculated one, made by putting other elements into a structure from the Materials Project or the Crystallography Open Database and relaxing it with the learned potential PET-OMat"}, "values": {"filled_shells": {"Ga 4s": {"electrons_per_atom": 1.2, "centre_eV": -7.09, "lower_mark_eV": -11.9, "upper_mark_eV": -3.3}, "Ga 4p": {"electrons_per_atom": 1.9, "centre_eV": null, "lower_mark_eV": null, "upper_mark_eV": -1.1}, "Nb 4d": {"electrons_per_atom": 4.3, "centre_eV": -2.05, "lower_mark_eV": -6.1, "upper_mark_eV": -0.2}, "Te 5s": {"electrons_per_atom": 1.7, "centre_eV": -11.2, "lower_mark_eV": -12.1, "upper_mark_eV": -7.8}, "Te 5p": {"electrons_per_atom": 4.2, "centre_eV": -2.8, "lower_mark_eV": -4.9, "upper_mark_eV": -1.0}}, "shares_within_0.3_eV_of_the_valence_band_top_percent": {"Nb 4d": 77, "Te 5p": 19, "Te 5s": 1, "Ga 4p": 1, "the rest": 3}, "shares_within_0.3_eV_of_the_conduction_band_bottom_percent": {"Nb 4d": 80, "Te 5p": 13, "Ga 4p": 2, "Te 5s": 1, "the rest": 4}, "shares_of_the_highest_filled_state_percent": {"Nb 4d": 72, "Te 5p": 21, "Te 5s": 2, "Ga 4p": 1, "the rest": 3}, "shares_of_the_lowest_empty_state_percent": {"Nb 4d": 78, "Te 5p": 11, "Ga 4p": 5, "Te 5s": 1, "the rest": 5}, "other_spins_edge_below_the_valence_band_top_eV": 0.12, "other_spins_edge_above_the_conduction_band_bottom_eV": 0.16, "top_and_bottom_have_opposite_spins": true}, "ground_state": {"method": "r²SCAN+rVV10", "program": "our DFT code", "energy_above_hull_meV_per_atom": 12, "magnetic_order": "ferromagnetic"}, "notes_on_the_results": {"notes": ["Part of Ga 4p lies far down, among the s bands, which pull its lower mark down to −11.3 eV, and can pull its centre too, which comes out at −4.95 eV, so neither is given as a value.", "The remaining notes are on the crystal's structure and ground state.", "The crystal's relaxation began in space group F-43m with 13 atoms in the primitive cell, and didn't keep that symmetry.", "Calculated moments can open a gap as narrow as this crystal's in one that is really a metal, as r²SCAN's do in TaSe₂, though a real gap may also be wider."]}, "run_times": {"this_property": ["Our DFT code, r²SCAN+rVV10 single point with density of states (13 atoms, 5×5×5 k-mesh, 9×9×9 k-mesh for the density of states, spin-polarised): 2.5 min on 16 vCPUs (Intel Xeon)."]}}